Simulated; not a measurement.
{"material": "NbPt₂ on InAlAs₂(001)", "family": "metallic compounds on III–V and II–VI semiconductors", "design": {"semiconductor": "InAlAs2", "face": "(001)", "contact": "NbPt2"}, "name": "NbPt₂ on InAlAs₂(001)", "semiconductor": "InAlAs2", "semiconductor_face": "(001)", "contact": "NbPt2", "contact_structure": "relaxed from COD 1523673", "contact_space_group": "Immm", "spin": "none, so any magnetic order is left out", "terminating_element": null, "segregated_element": null, "method": "Periodic cells of alternating semiconductor and contact, each with two interfaces and its own orientation of the contact, which takes the strain. The learned potential PET-MAD chose each cell's endings and arrangement. Our DFT code then relaxed all but the semiconductor's middle in r²SCAN (PAW, 480 eV). A barrier joins r²SCAN's Fermi level to the bulk's HSE06 band edges through the electrostatic potential in that middle, with spin–orbit coupling in the valence edge. It and the interface energy are means of the cell's two interfaces. The interface energy is against the bulk semiconductor and the strained contact, whose strain energy is the learned potential's, at the chemical potentials given, which are in the middle of any range that is left free, and against the pure element for any added atoms. That with no reservoir has each cell at the potentials that favour it least, of those that the two crystals allow with the difference between the two mixed elements held as given. A relaxation has settled once its forces are under 0.12 eV/Å and the next step promises under 0.03 eV, or once they are under 0.35 eV/Å and two steps have gained under 0.03 eV.", "check_against_measurements": {"summary": "This method failed its comparison with measurements on such contacts. Against 47 published barriers of cleanly laid contacts on III–V crystals, nearly all pure metals and two on an antimony-covered face, it was 0.30 eV off (root mean square), and 0.19 eV too low on average. The difference between two contacts on one crystal was 0.22 eV off, which is worse than the 0.17 eV of predicting none, though the difference between two semiconductors under one metal did beat that. These compounds, the ordered alloys and interface energies are unchecked. So these values are this method's, and aren't known to be a real contact's.", "properties": {}}, "notes": ["arsenic's chemical potential is against its layers as r²SCAN relaxed them, which lie much further apart than in grey arsenic", "every interface is clean and at 0 K; the search lets the outer 3 to 4 Å of each crystal mix, which for a reactive metal can take up most or all of the contact, as that may be only 11 Å thick", "the search is short and can miss the lowest arrangement, and the barriers have no image lowering or band bending", "the k-mesh is shifted to leave out the zone's centre, so states at a band's very edge aren't sampled; a negative barrier means that the Fermi level lies in the band, and its size is rough", "VASP supplied the band edges' small steps from the k-mesh to the true extrema, and the spin–orbit shift", "the two mixed elements' chemical potentials differ as the energies of formation of InAs and AlAs do, or as nearly as the contact allows", "InAlAs₂ is an ordered crystal, which stands for the alloy with equal parts"], "caution": "Some of these results are doubtful; see the notes after them.", "electron_barrier_eV": 0.54, "hole_barrier_eV": 0.82, "hse06_band_gap_eV": 1.36, "interface_energy_J_per_m2": 0.86, "interface_energy_with_no_reservoir_J_per_m2": 1.65, "values_are": "means over the cells", "cells_without_a_result": 0, "barrier_standard_error_eV": 0.11, "barrier_standard_error_is": "from the difference between a cell's two interfaces", "chemical_potentials_against_the_elements_eV": {"In": -0.37, "Al": -0.85, "As": -0.37, "Nb": -1.16, "Pt": -0.58}, "cells": [{"contact_face": "(001)", "contact_strains_percent": [4.7, -1.3], "area_angstrom2": 69.1, "formula": "Al21As32In16Nb18Pt46", "electron_barrier_eV": 0.59, "hole_barrier_eV": 0.77, "interface_energy_J_per_m2": 0.57, "rough_electron_barriers_at_the_semiconductors_upper_and_lower_faces_from_the_field_in_its_middle_eV": [0.47, 0.71], "k_mesh": [4, 4, 1], "largest_force_eV_per_angstrom": 0.057, "relaxation_settled": true, "thickest_mixed_layer_angstrom": 1.6, "contact_atoms": 64, "contact_atoms_over_3.6_angstrom_from_the_semiconductors": 38, "structure_from_the_learned_potential": {"lattice_angstrom": [[8.311, 0.0, 0.0], [0.0, 8.311, 0.0], [1.537, -0.808, 39.411]], "species": ["Nb", "Nb", "Nb", "Nb", "Nb", "Nb", "Pt", "Pt", "Pt", "Pt", "Pt", "Pt", "Al", "Al", "Al", "Al", "Pt", "Pt", "As", "As", "As", "As", "Pt", "In", "In", "In", "In", "As", "As", "As", "As", "Al", "Al", "Al", "Al", "As", "As", "As", "As", "In", "In", "In", "In", "As", "As", "As", "As", "Al", "Al", "Al", "Al", "As", "As", "As", "As", "In", "In", "In", "In", "As", "As", "As", "As", "Al", "Al", "Al", "Al", "As", "As", "As", "As", "In", "In", "In", "In", "As", "As", "As", "Pt", "As", "Al", "Al", "Al", "Al", "Al", "Pt", "Pt", "Pt", "Pt", "Pt", "Pt", "Pt", "Pt", "Pt", "Pt", "Pt", "Pt", "Nb", "Nb", "Nb", "Nb", "Nb", "Nb", "Pt", "Pt", "Pt", "Pt", "Pt", "Pt", "Pt", "Pt", "Pt", "Pt", "Pt", "Pt", "Nb", "Nb", "Nb", "Nb", "Nb", "Nb", "Pt", "Pt", "Pt", "Pt", "Pt", "Pt", "Pt", "Pt", "Pt", "Pt", "Pt", "Pt"], "cartesian_positions_angstrom": [[0.117, 2.783, -16.286], [0.119, 5.552, -16.283], [4.271, 2.766, -16.298], [4.271, 5.567, -16.295], [4.285, 8.321, -16.184], [0.143, 8.322, -16.173], [6.414, 6.936, -14.755], [6.411, 1.392, -14.757], [2.247, 6.937, -14.745], [2.246, 1.391, -14.746], [6.175, 4.162, -14.733], [2.023, 4.164, -14.524], [0.15, 2.555, -13.528], [0.149, 5.769, -13.524], [4.338, 2.526, -13.512], [4.341, 5.801, -13.51], [0.129, 8.32, -13.271], [4.297, 8.32, -13.279], [7.924, 4.158, -11.713], [2.198, 8.317, -11.912], [2.941, 4.162, -11.923], [6.362, 8.316, -11.879], [5.484, 4.161, -11.983], [2.1, 6.216, -10.238], [2.094, 2.106, -10.239], [6.158, 6.164, -10.25], [6.155, 2.154, -10.247], [8.289, 6.245, -8.659], [8.285, 2.079, -8.657], [4.146, 6.248, -8.557], [4.141, 2.076, -8.557], [0.008, 0.006, -7.285], [0.01, 4.163, -7.299], [4.153, 8.318, -7.213], [4.156, 4.162, -7.228], [6.252, 0.0, -5.906], [6.254, 4.156, -5.912], [2.064, 0.0, -5.899], [2.066, 4.156, -5.905], [6.233, 6.233, -4.298], [6.233, 2.078, -4.298], [2.078, 6.233, -4.298], [2.078, 2.078, -4.298], [0.0, 6.233, -2.695], [0.0, 2.078, -2.695], [4.156, 6.233, -2.695], [4.156, 2.078, -2.695], [0.0, 0.0, -1.348], [0.0, 4.156, -1.348], [4.156, 8.311, -1.348], [4.156, 4.156, -1.348], [6.233, 0.0, 0.0], [6.233, 4.156, 0.0], [2.078, 0.0, 0.0], [2.078, 4.156, 0.0], [6.233, 6.233, 1.603], [6.233, 2.078, 1.603], [2.078, 6.233, 1.603], [2.078, 2.078, 1.603], [0.0, 6.233, 3.206], [0.0, 2.078, 3.206], [4.156, 6.233, 3.206], [4.156, 2.078, 3.206], [0.0, 0.0, 4.554], [0.0, 4.156, 4.554], [4.156, 8.311, 4.554], [4.156, 4.156, 4.554], [6.205, -0.041, 5.946], [6.216, 4.142, 5.959], [2.105, 0.028, 5.87], [2.089, 4.058, 5.887], [2.386, 6.194, 7.322], [6.02, 2.037, 7.548], [2.052, 2.028, 7.592], [6.483, 6.197, 7.612], [8.162, 2.176, 9.012], [0.353, 7.008, 9.019], [4.025, 2.001, 9.321], [2.652, 6.161, 9.894], [5.047, 6.117, 9.958], [7.942, 0.547, 10.891], [3.66, 3.899, 10.926], [3.674, 0.117, 10.95], [7.915, 3.341, 11.073], [7.932, 6.066, 11.086], [5.923, 7.558, 11.827], [5.933, 4.711, 11.848], [5.867, 1.968, 11.956], [1.544, 4.72, 12.004], [1.667, 1.973, 12.005], [1.566, 7.547, 12.049], [3.755, 6.136, 13.41], [3.774, 3.372, 13.419], [3.78, 0.594, 13.445], [7.865, 0.602, 13.502], [7.872, 3.38, 13.567], [7.874, 6.146, 13.576], [1.68, 1.98, 14.809], [1.67, 7.531, 14.829], [5.8, 1.978, 14.823], [1.682, 4.748, 14.838], [5.8, 7.524, 14.829], [5.785, 4.757, 14.839], [7.896, 0.598, 16.239], [3.735, 0.595, 16.218], [7.896, 3.365, 16.266], [3.735, 3.367, 16.211], [7.895, 6.138, 16.273], [3.735, 6.14, 16.208], [5.808, 1.979, 17.635], [1.667, 1.979, 17.638], [5.803, 4.752, 17.638], [1.671, 4.752, 17.646], [5.81, 7.523, 17.641], [1.664, 7.523, 17.65], [3.74, 3.362, 19.025], [7.894, 3.365, 19.013], [3.737, 6.141, 19.025], [7.893, 6.139, 19.037], [3.737, 0.589, 19.025], [7.893, 0.589, 19.026], [5.818, 1.977, 20.402], [1.663, 1.977, 20.405], [5.816, 4.749, 20.404], [1.665, 4.749, 20.408], [5.81, 7.519, 20.425], [1.659, 7.519, 20.43], [3.742, 3.362, 21.89], [7.897, 3.363, 21.849], [3.735, 6.139, 21.864], [7.892, 6.141, 21.863], [3.735, 0.587, 21.863], [7.892, 0.585, 21.859]]}, "structure_relaxed_in_r2scan": {"lattice_angstrom": [[8.311, 0.0, 0.0], [0.0, 8.311, 0.0], [1.514, -0.786, 39.363]], "species": ["Nb", "Nb", "Nb", "Nb", "Nb", "Nb", "Pt", "Pt", "Pt", "Pt", "Pt", "Pt", "Al", "Al", "Al", "Al", "Pt", "Pt", "As", "As", "As", "As", "Pt", "In", "In", "In", "In", "As", "As", "As", "As", "Al", "Al", "Al", "Al", "As", "As", "As", "As", "In", "In", "In", "In", "As", "As", "As", "As", "Al", "Al", "Al", "Al", "As", "As", "As", "As", "In", "In", "In", "In", "As", "As", "As", "As", "Al", "Al", "Al", "Al", "As", "As", "As", "As", "In", "In", "In", "In", "As", "As", "As", "Pt", "As", "Al", "Al", "Al", "Al", "Al", "Pt", "Pt", "Pt", "Pt", "Pt", "Pt", "Pt", "Pt", "Pt", "Pt", "Pt", "Pt", "Nb", "Nb", "Nb", "Nb", "Nb", "Nb", "Pt", "Pt", "Pt", "Pt", "Pt", "Pt", "Pt", "Pt", "Pt", "Pt", "Pt", "Pt", "Nb", "Nb", "Nb", "Nb", "Nb", "Nb", "Pt", "Pt", "Pt", "Pt", "Pt", "Pt", "Pt", "Pt", "Pt", "Pt", "Pt", "Pt"], "cartesian_positions_angstrom": [[0.16, 2.76, -16.297], [0.163, 5.558, -16.295], [4.325, 2.748, -16.305], [4.323, 5.569, -16.301], [4.295, 8.313, -16.175], [0.156, 8.314, -16.166], [6.43, 6.937, -14.75], [6.43, 1.38, -14.754], [2.28, 6.919, -14.731], [2.281, 1.398, -14.732], [6.084, 4.158, -14.628], [1.902, 4.158, -14.458], [0.087, 2.583, -13.544], [0.087, 5.733, -13.543], [4.307, 2.544, -13.537], [4.308, 5.773, -13.534], [0.157, 8.314, -13.292], [4.332, 8.314, -13.286], [7.775, 4.157, -11.71], [2.232, 8.313, -11.957], [2.802, 4.157, -11.902], [6.398, 8.313, -11.938], [5.339, 4.157, -11.93], [2.09, 6.221, -10.264], [2.09, 2.092, -10.264], [6.17, 6.192, -10.248], [6.17, 2.122, -10.248], [8.303, 6.246, -8.654], [8.303, 2.065, -8.654], [4.13, 6.25, -8.577], [4.13, 2.061, -8.577], [0.015, -0.0, -7.274], [0.01, 4.155, -7.293], [4.153, 8.312, -7.221], [4.156, 4.156, -7.248], [6.25, 0.0, -5.902], [6.247, 4.156, -5.912], [2.07, 0.0, -5.888], [2.071, 4.156, -5.905], [6.233, 6.233, -4.298], [6.233, 2.078, -4.298], [2.078, 6.233, -4.298], [2.078, 2.078, -4.298], [0.0, 6.233, -2.695], [0.0, 2.078, -2.695], [4.156, 6.233, -2.695], [4.156, 2.078, -2.695], [0.0, 0.0, -1.348], [0.0, 4.156, -1.348], [4.156, 8.311, -1.348], [4.156, 4.156, -1.348], [6.233, 0.0, 0.0], [6.233, 4.156, 0.0], [2.078, 0.0, 0.0], [2.078, 4.156, 0.0], [6.233, 6.233, 1.603], [6.233, 2.078, 1.603], [2.078, 6.233, 1.603], [2.078, 2.078, 1.603], [0.0, 6.233, 3.206], [0.0, 2.078, 3.206], [4.156, 6.233, 3.206], [4.156, 2.078, 3.206], [0.0, 0.0, 4.554], [0.0, 4.156, 4.554], [4.156, 8.311, 4.554], [4.156, 4.156, 4.554], [6.21, -0.034, 5.953], [6.222, 4.147, 5.954], [2.095, 0.022, 5.882], [2.087, 4.04, 5.882], [2.346, 6.173, 7.323], [5.986, 2.051, 7.558], [2.014, 2.025, 7.603], [6.415, 6.203, 7.623], [8.125, 2.171, 9.019], [0.334, 6.929, 9.02], [3.979, 2.011, 9.315], [2.638, 6.21, 9.906], [5.05, 6.153, 9.971], [7.935, 0.55, 10.916], [3.711, 3.882, 10.957], [3.722, 0.139, 10.973], [7.901, 3.352, 11.089], [7.925, 6.075, 11.126], [5.924, 7.58, 11.888], [5.913, 4.729, 11.898], [5.851, 1.99, 12.031], [1.578, 4.73, 12.016], [1.693, 1.992, 12.021], [1.595, 7.558, 12.07], [3.775, 6.149, 13.442], [3.772, 3.38, 13.442], [3.783, 0.605, 13.456], [7.895, 0.616, 13.496], [7.887, 3.38, 13.558], [7.895, 6.158, 13.577], [1.691, 1.988, 14.818], [1.688, 7.538, 14.83], [5.82, 1.992, 14.823], [1.696, 4.759, 14.83], [5.824, 7.531, 14.843], [5.807, 4.771, 14.844], [7.91, 0.607, 16.228], [3.753, 0.601, 16.223], [7.913, 3.37, 16.262], [3.753, 3.377, 16.221], [7.911, 6.149, 16.279], [3.746, 6.149, 16.221], [5.826, 1.988, 17.622], [1.682, 1.987, 17.624], [5.825, 4.758, 17.636], [1.68, 4.759, 17.628], [5.83, 7.531, 17.645], [1.673, 7.532, 17.646], [3.753, 3.369, 19.014], [7.915, 3.378, 19.016], [3.751, 6.146, 19.006], [7.904, 6.147, 19.033], [3.749, 0.602, 19.016], [7.904, 0.595, 19.023], [5.835, 1.983, 20.381], [1.682, 1.984, 20.383], [5.829, 4.76, 20.389], [1.687, 4.757, 20.385], [5.806, 7.528, 20.408], [1.665, 7.528, 20.415], [3.757, 3.371, 21.895], [7.904, 3.373, 21.851], [3.745, 6.151, 21.843], [7.902, 6.153, 21.843], [3.745, 0.595, 21.842], [7.902, 0.592, 21.836]]}}, {"contact_face": "(001)", "contact_strains_percent": [4.7, -1.3], "area_angstrom2": 103.6, "formula": "Al33As48In24Nb27Pt73", "electron_barrier_eV": 0.62, "hole_barrier_eV": 0.74, "interface_energy_J_per_m2": 0.84, "rough_electron_barriers_at_the_semiconductors_upper_and_lower_faces_from_the_field_in_its_middle_eV": [0.45, 0.8], "k_mesh": [4, 2, 1], "largest_force_eV_per_angstrom": 0.071, "relaxation_settled": true, "thickest_mixed_layer_angstrom": 2.4, "contact_atoms": 100, "contact_atoms_over_3.6_angstrom_from_the_semiconductors": 59, "structure_from_the_learned_potential": {"lattice_angstrom": [[8.311, 0.0, 0.0], [0.0, 12.467, 0.0], [-2.513, -3.261, 40.324]], "species": ["Nb", "Nb", "Nb", "Nb", "Nb", "Nb", "Nb", "Nb", "Nb", "Pt", "Pt", "Pt", "Pt", "Pt", "Pt", "Pt", "Pt", "Pt", "Pt", "Pt", "Pt", "Al", "Al", "Al", "Pt", "Al", "Pt", "Al", "Al", "As", "Al", "As", "As", "Pt", "Pt", "Pt", "Pt", "Pt", "As", "As", "As", "In", "In", "In", "In", "In", "In", "As", "As", "As", "As", "As", "As", "Al", "Al", "Al", "Al", "Al", "Al", "As", "As", "As", "As", "As", "As", "In", "In", "In", "In", "In", "In", "As", "As", "As", "As", "As", "As", "Al", "Al", "Al", "Al", "Al", "Al", "As", "As", "As", "As", "As", "As", "In", "In", "In", "In", "In", "In", "As", "As", "As", "As", "As", "As", "Al", "Al", "Al", "Al", "Al", "Al", "As", "As", "As", "As", "As", "As", "In", "In", "In", "In", "In", "In", "As", "As", "As", "As", "As", "As", "Al", "Al", "Al", "Al", "Al", "Al", "Al", "Al", "Pt", "Pt", "Pt", "Pt", "Pt", "Pt", "Pt", "Pt", "Pt", "Pt", "Pt", "Pt", "Pt", "Pt", "Pt", "Pt", "Pt", "Pt", "Nb", "Nb", "Nb", "Nb", "Nb", "Nb", "Nb", "Nb", "Nb", "Pt", "Pt", "Pt", "Pt", "Pt", "Pt", "Pt", "Pt", "Pt", "Pt", "Pt", "Pt", "Pt", "Pt", "Pt", "Pt", "Pt", "Pt", "Nb", "Nb", "Nb", "Nb", "Nb", "Nb", "Nb", "Nb", "Nb", "Pt", "Pt", "Pt", "Pt", "Pt", "Pt", "Pt", "Pt", "Pt", "Pt", "Pt", "Pt", "Pt", "Pt", "Pt", "Pt", "Pt", "Pt"], "cartesian_positions_angstrom": [[3.019, 10.679, -17.321], [2.114, 1.09, -17.273], [5.85, 2.363, -17.243], [0.225, 6.528, -17.223], [1.2, 3.778, -17.108], [7.64, 9.357, -17.156], [4.907, 5.172, -17.071], [3.94, 7.898, -17.09], [6.716, 12.071, -17.139], [5.238, 9.988, -15.809], [4.223, 0.15, -15.786], [8.055, 1.707, -15.747], [1.683, 8.75, -15.726], [6.342, 7.205, -15.717], [3.795, 2.942, -15.657], [0.929, 11.54, -15.688], [7.266, 4.499, -15.535], [2.285, 5.953, -15.51], [1.45, 3.408, -14.349], [7.569, 9.386, -14.418], [4.722, 5.344, -14.275], [2.154, 0.985, -14.336], [0.293, 7.022, -14.341], [5.934, 2.147, -14.291], [6.604, 12.169, -14.381], [2.946, 10.643, -14.289], [3.923, 8.372, -13.957], [6.013, 7.261, -13.243], [5.48, 10.194, -13.232], [3.631, 3.401, -13.147], [0.389, 11.325, -13.199], [2.771, 6.45, -13.021], [8.06, 4.397, -13.022], [4.195, 0.028, -13.048], [1.478, 9.179, -12.689], [0.13, 1.228, -12.827], [5.921, 3.743, -12.293], [8.031, 6.59, -11.936], [7.471, 8.948, -11.732], [6.324, 0.123, -11.635], [2.219, 0.423, -11.578], [2.142, 10.381, -10.437], [1.953, 5.47, -10.358], [2.058, 2.627, -10.135], [6.208, 2.323, -10.088], [6.067, 5.567, -10.228], [6.428, 10.624, -9.856], [8.23, 6.197, -8.717], [4.005, 6.205, -8.733], [4.133, 10.369, -8.674], [4.119, 2.098, -8.536], [8.312, 2.105, -8.545], [0.276, 10.429, -8.482], [0.059, 0.04, -7.19], [8.271, 4.179, -7.234], [8.321, 8.277, -7.293], [4.16, -0.002, -7.266], [4.121, 4.186, -7.236], [4.144, 8.268, -7.324], [6.245, -0.012, -5.915], [6.2, 4.177, -5.891], [6.225, 8.299, -5.951], [2.127, 0.008, -5.87], [2.045, 4.171, -5.894], [2.086, 8.287, -5.927], [6.233, 10.389, -4.298], [6.233, 2.078, -4.298], [6.233, 6.233, -4.298], [2.078, 10.389, -4.298], [2.078, 2.078, -4.298], [2.078, 6.233, -4.298], [0.0, 10.389, -2.695], [0.0, 2.078, -2.695], [0.0, 6.233, -2.695], [4.156, 10.389, -2.695], [4.156, 2.078, -2.695], [4.156, 6.233, -2.695], [0.0, 0.0, -1.348], [8.311, 4.156, -1.348], [8.311, 8.311, -1.348], [4.156, 0.0, -1.348], [4.156, 4.156, -1.348], [4.156, 8.311, -1.348], [6.233, 0.0, 0.0], [6.233, 4.156, 0.0], [6.233, 8.311, 0.0], [2.078, 0.0, 0.0], [2.078, 4.156, 0.0], [2.078, 8.311, 0.0], [6.233, 10.389, 1.603], [6.233, 2.078, 1.603], [6.233, 6.233, 1.603], [2.078, 10.389, 1.603], [2.078, 2.078, 1.603], [2.078, 6.233, 1.603], [0.0, 10.389, 3.206], [0.0, 2.078, 3.206], [0.0, 6.233, 3.206], [4.156, 10.389, 3.206], [4.156, 2.078, 3.206], [4.156, 6.233, 3.206], [0.0, 0.0, 4.554], [8.311, 4.156, 4.554], [8.311, 8.311, 4.554], [4.156, 0.0, 4.554], [4.156, 4.156, 4.554], [4.156, 8.311, 4.554], [6.228, -0.039, 5.909], [6.242, 4.172, 5.893], [6.198, 8.388, 5.932], [2.12, -0.067, 5.894], [2.051, 4.168, 5.924], [2.09, 8.326, 5.932], [1.834, 6.269, 7.537], [6.002, 6.272, 7.443], [6.286, 2.073, 7.445], [2.236, 2.032, 7.441], [2.363, 10.366, 7.598], [6.295, 10.427, 7.658], [0.11, 1.632, 8.88], [3.96, 5.726, 9.066], [7.985, 6.829, 9.125], [0.196, 10.519, 9.194], [4.282, 2.084, 9.113], [4.27, 10.465, 9.57], [0.875, 12.422, 10.709], [3.78, 3.875, 10.773], [6.522, 8.295, 10.807], [1.779, 9.447, 10.847], [4.835, 0.493, 10.843], [2.803, 6.823, 10.882], [7.415, 5.264, 10.881], [0.122, 2.769, 10.929], [4.181, 8.833, 11.537], [0.533, 7.388, 11.716], [3.079, 11.54, 11.688], [7.842, 10.236, 11.733], [2.366, 1.885, 11.79], [6.103, 3.317, 11.798], [1.502, 4.676, 11.786], [5.142, 6.076, 11.687], [7.036, 0.619, 11.874], [5.548, 10.944, 13.266], [4.657, 1.231, 13.322], [6.493, 8.171, 13.314], [3.782, 3.985, 13.349], [0.966, 12.26, 13.354], [1.898, 9.495, 13.361], [2.861, 6.766, 13.375], [7.464, 5.416, 13.386], [0.083, 2.596, 13.431], [6.967, 0.511, 14.696], [7.873, 10.227, 14.671], [4.21, 8.87, 14.691], [3.278, 11.597, 14.691], [5.141, 6.075, 14.701], [2.377, 1.899, 14.722], [6.071, 3.279, 14.73], [0.502, 7.45, 14.71], [1.459, 4.692, 14.743], [4.674, 1.214, 16.108], [0.972, 12.302, 16.11], [5.591, 10.921, 16.077], [3.759, 3.984, 16.117], [0.063, 2.597, 16.158], [2.828, 6.765, 16.118], [7.443, 5.358, 16.131], [1.887, 9.533, 16.106], [6.513, 8.144, 16.093], [2.375, 1.907, 17.575], [6.978, 0.52, 17.568], [3.286, 11.61, 17.545], [1.448, 4.676, 17.574], [6.057, 3.284, 17.576], [0.51, 7.446, 17.541], [5.136, 6.065, 17.55], [7.896, 10.224, 17.539], [4.21, 8.845, 17.534], [0.064, 2.59, 18.981], [4.675, 1.21, 18.964], [0.978, 12.309, 18.942], [7.443, 5.354, 18.945], [3.75, 3.987, 18.96], [6.511, 8.147, 18.922], [2.829, 6.75, 18.934], [5.595, 10.916, 18.922], [1.902, 9.527, 18.913], [2.37, 1.912, 20.373], [6.99, 0.526, 20.37], [3.282, 11.61, 20.327], [1.423, 4.669, 20.369], [6.064, 3.27, 20.363], [0.505, 7.445, 20.311], [5.145, 6.052, 20.33], [7.922, 10.222, 20.319], [4.209, 8.837, 20.318], [0.084, 2.585, 21.926], [4.668, 1.203, 21.876], [0.999, 12.33, 21.853], [7.429, 5.342, 21.818], [3.722, 3.986, 21.823], [6.489, 8.149, 21.804], [2.834, 6.74, 21.762], [5.616, 10.914, 21.776], [1.924, 9.53, 21.778]]}, "structure_relaxed_in_r2scan": {"lattice_angstrom": [[8.311, 0.0, 0.0], [0.0, 12.467, 0.0], [-2.505, -3.206, 40.295]], "species": ["Nb", "Nb", "Nb", "Nb", "Nb", "Nb", "Nb", "Nb", "Nb", "Pt", "Pt", "Pt", "Pt", "Pt", "Pt", "Pt", "Pt", "Pt", "Pt", "Pt", "Pt", "Al", "Al", "Al", "Pt", "Al", "Pt", "Al", "Al", "As", "Al", "As", "As", "Pt", "Pt", "Pt", "Pt", "Pt", "As", "As", "As", "In", "In", "In", "In", "In", "In", "As", "As", "As", "As", "As", "As", "Al", "Al", "Al", "Al", "Al", "Al", "As", "As", "As", "As", "As", "As", "In", "In", "In", "In", "In", "In", "As", "As", "As", "As", "As", "As", "Al", "Al", "Al", "Al", "Al", "Al", "As", "As", "As", "As", "As", "As", "In", "In", "In", "In", "In", "In", "As", "As", "As", "As", "As", "As", "Al", "Al", "Al", "Al", "Al", "Al", "As", "As", "As", "As", "As", "As", "In", "In", "In", "In", "In", "In", "As", "As", "As", "As", "As", "As", "Al", "Al", "Al", "Al", "Al", "Al", "Al", "Al", "Pt", "Pt", "Pt", "Pt", "Pt", "Pt", "Pt", "Pt", "Pt", "Pt", "Pt", "Pt", "Pt", "Pt", "Pt", "Pt", "Pt", "Pt", "Nb", "Nb", "Nb", "Nb", "Nb", "Nb", "Nb", "Nb", "Nb", "Pt", "Pt", "Pt", "Pt", "Pt", "Pt", "Pt", "Pt", "Pt", "Pt", "Pt", "Pt", "Pt", "Pt", "Pt", "Pt", "Pt", "Pt", "Nb", "Nb", "Nb", "Nb", "Nb", "Nb", "Nb", "Nb", "Nb", "Pt", "Pt", "Pt", "Pt", "Pt", "Pt", "Pt", "Pt", "Pt", "Pt", "Pt", "Pt", "Pt", "Pt", "Pt", "Pt", "Pt", "Pt"], "cartesian_positions_angstrom": [[3.005, 10.647, -17.32], [2.116, 1.019, -17.297], [5.86, 2.293, -17.249], [0.235, 6.484, -17.204], [1.231, 3.715, -17.108], [7.622, 9.321, -17.17], [4.925, 5.121, -17.087], [3.933, 7.88, -17.118], [6.7, 12.046, -17.137], [5.189, 9.957, -15.812], [4.217, 0.102, -15.826], [8.093, 1.659, -15.767], [1.647, 8.712, -15.76], [6.326, 7.163, -15.696], [3.785, 2.839, -15.68], [0.884, 11.481, -15.739], [7.346, 4.472, -15.507], [2.332, 5.974, -15.517], [1.471, 3.457, -14.363], [7.517, 9.395, -14.435], [4.78, 5.147, -14.367], [2.08, 0.957, -14.38], [0.287, 7.021, -14.337], [6.053, 2.308, -14.314], [6.526, 12.216, -14.411], [2.895, 10.63, -14.319], [3.866, 8.346, -13.973], [5.923, 7.115, -13.238], [5.414, 10.198, -13.261], [3.692, 3.143, -13.156], [0.346, 11.278, -13.267], [2.951, 6.279, -13.082], [8.074, 4.365, -12.988], [4.094, 0.032, -13.079], [1.459, 9.171, -12.699], [0.081, 1.139, -12.838], [5.902, 3.811, -12.207], [7.997, 6.59, -11.947], [7.417, 8.936, -11.768], [6.255, 0.142, -11.642], [2.147, 0.463, -11.547], [2.114, 10.42, -10.465], [1.932, 5.463, -10.401], [2.141, 2.654, -10.1], [6.25, 2.331, -10.056], [6.075, 5.568, -10.148], [6.43, 10.646, -9.886], [8.247, 6.23, -8.711], [3.973, 6.235, -8.737], [4.129, 10.383, -8.694], [4.16, 2.105, -8.485], [8.366, 2.099, -8.536], [0.264, 10.439, -8.489], [0.066, 0.042, -7.186], [8.29, 4.184, -7.244], [8.32, 8.296, -7.285], [4.162, -0.011, -7.259], [4.129, 4.214, -7.228], [4.145, 8.288, -7.332], [6.251, -0.008, -5.903], [6.217, 4.184, -5.886], [6.221, 8.306, -5.941], [2.129, 0.004, -5.856], [2.051, 4.173, -5.88], [2.089, 8.297, -5.918], [6.233, 10.389, -4.298], [6.233, 2.078, -4.298], [6.233, 6.233, -4.298], [2.078, 10.389, -4.298], [2.078, 2.078, -4.298], [2.078, 6.233, -4.298], [0.0, 10.389, -2.695], [0.0, 2.078, -2.695], [0.0, 6.233, -2.695], [4.156, 10.389, -2.695], [4.156, 2.078, -2.695], [4.156, 6.233, -2.695], [0.0, 0.0, -1.348], [8.311, 4.156, -1.348], [8.311, 8.311, -1.348], [4.156, 0.0, -1.348], [4.156, 4.156, -1.348], [4.156, 8.311, -1.348], [6.233, 0.0, 0.0], [6.233, 4.156, 0.0], [6.233, 8.311, 0.0], [2.078, 0.0, 0.0], [2.078, 4.156, 0.0], [2.078, 8.311, 0.0], [6.233, 10.389, 1.603], [6.233, 2.078, 1.603], [6.233, 6.233, 1.603], [2.078, 10.389, 1.603], [2.078, 2.078, 1.603], [2.078, 6.233, 1.603], [0.0, 10.389, 3.206], [0.0, 2.078, 3.206], [0.0, 6.233, 3.206], [4.156, 10.389, 3.206], [4.156, 2.078, 3.206], [4.156, 6.233, 3.206], [0.0, 0.0, 4.554], [8.311, 4.156, 4.554], [8.311, 8.311, 4.554], [4.156, 0.0, 4.554], [4.156, 4.156, 4.554], [4.156, 8.311, 4.554], [6.229, -0.042, 5.92], [6.236, 4.188, 5.901], [6.197, 8.369, 5.941], [2.122, -0.052, 5.899], [2.045, 4.155, 5.906], [2.082, 8.35, 5.935], [1.746, 6.264, 7.486], [5.922, 6.261, 7.489], [6.286, 2.086, 7.447], [2.26, 2.044, 7.46], [2.401, 10.392, 7.608], [6.325, 10.413, 7.662], [0.122, 1.669, 8.869], [3.808, 5.728, 9.014], [7.928, 6.804, 9.119], [0.251, 10.495, 9.196], [4.301, 2.081, 9.138], [4.329, 10.483, 9.559], [0.858, 12.407, 10.71], [3.815, 3.911, 10.777], [6.595, 8.253, 10.853], [1.806, 9.44, 10.886], [4.833, 0.433, 10.841], [2.944, 6.909, 10.92], [7.455, 5.253, 10.929], [0.123, 2.744, 10.96], [4.285, 8.916, 11.561], [0.603, 7.34, 11.752], [3.06, 11.552, 11.748], [7.872, 10.242, 11.8], [2.387, 1.888, 11.79], [6.093, 3.31, 11.82], [1.537, 4.671, 11.795], [5.202, 6.066, 11.802], [7.039, 0.646, 11.877], [5.551, 10.973, 13.286], [4.663, 1.223, 13.318], [6.514, 8.178, 13.344], [3.794, 3.962, 13.353], [0.958, 12.294, 13.35], [1.934, 9.466, 13.367], [2.894, 6.72, 13.389], [7.502, 5.412, 13.411], [0.107, 2.638, 13.435], [6.977, 0.53, 14.686], [7.892, 10.235, 14.656], [4.231, 8.881, 14.708], [3.273, 11.58, 14.692], [5.166, 6.075, 14.709], [2.394, 1.899, 14.705], [6.089, 3.267, 14.73], [0.529, 7.443, 14.718], [1.48, 4.711, 14.744], [4.681, 1.211, 16.102], [0.97, 12.311, 16.095], [5.6, 10.932, 16.076], [3.779, 3.977, 16.121], [0.083, 2.603, 16.159], [2.853, 6.776, 16.121], [7.468, 5.345, 16.141], [1.89, 9.538, 16.097], [6.538, 8.156, 16.094], [2.391, 1.905, 17.558], [6.988, 0.525, 17.557], [3.289, 11.622, 17.527], [1.472, 4.678, 17.567], [6.076, 3.272, 17.568], [0.524, 7.45, 17.528], [5.155, 6.064, 17.533], [7.905, 10.242, 17.53], [4.223, 8.858, 17.515], [0.084, 2.593, 18.959], [4.685, 1.218, 18.942], [0.992, 12.313, 18.917], [7.452, 5.352, 18.93], [3.771, 3.987, 18.941], [6.522, 8.152, 18.897], [2.841, 6.761, 18.917], [5.602, 10.934, 18.901], [1.909, 9.537, 18.895], [2.386, 1.921, 20.356], [7.012, 0.542, 20.349], [3.301, 11.622, 20.31], [1.442, 4.663, 20.36], [6.079, 3.26, 20.361], [0.505, 7.439, 20.296], [5.144, 6.072, 20.302], [7.919, 10.235, 20.298], [4.222, 8.846, 20.29], [0.096, 2.593, 21.917], [4.693, 1.211, 21.869], [1.019, 12.337, 21.82], [7.422, 5.325, 21.773], [3.753, 3.998, 21.807], [6.493, 8.152, 21.765], [2.835, 6.753, 21.739], [5.62, 10.928, 21.744], [1.922, 9.549, 21.722]]}}, {"contact_face": "(110)", "contact_strains_percent": [1.8, -1.7], "area_angstrom2": 103.6, "formula": "Al31As51In24Nb30Pt62", "electron_barrier_eV": 0.5, "hole_barrier_eV": 0.86, "interface_energy_J_per_m2": 1.01, "rough_electron_barriers_at_the_semiconductors_upper_and_lower_faces_from_the_field_in_its_middle_eV": [0.82, 0.18], "k_mesh": [4, 2, 1], "largest_force_eV_per_angstrom": 0.075, "relaxation_settled": true, "thickest_mixed_layer_angstrom": 0.5, "contact_atoms": 92, "contact_atoms_over_3.6_angstrom_from_the_semiconductors": 60, "structure_from_the_learned_potential": {"lattice_angstrom": [[-8.311, 0.0, 0.0], [-4.156, -12.467, 0.0], [-2.61, 3.939, 39.786]], "species": ["Nb", "Nb", "Nb", "Pt", "Nb", "Pt", "Pt", "Nb", "Pt", "Pt", "Pt", "Pt", "Pt", "Pt", "Pt", "Nb", "Pt", "Pt", "Nb", "Nb", "Pt", "Pt", "Nb", "Nb", "Pt", "Pt", "Pt", "Pt", "Pt", "Pt", "Al", "Al", "Al", "Al", "Al", "Al", "Al", "Pt", "As", "As", "As", "As", "As", "As", "In", "In", "In", "In", "In", "In", "As", "As", "As", "As", "As", "As", "Al", "Al", "Al", "Al", "Al", "Al", "As", "As", "As", "As", "As", "As", "In", "In", "In", "In", "In", "In", "As", "As", "As", "As", "As", "As", "Al", "Al", "Al", "Al", "Al", "Al", "As", "As", "As", "As", "As", "As", "In", "In", "In", "In", "In", "In", "As", "As", "As", "As", "As", "As", "Al", "Al", "Al", "Al", "Al", "Al", "As", "As", "As", "As", "As", "As", "In", "In", "In", "In", "In", "In", "As", "As", "As", "As", "As", "As", "Al", "Al", "Al", "Pt", "Al", "Al", "Al", "As", "As", "As", "Pt", "Pt", "Pt", "Pt", "Pt", "Pt", "Pt", "Pt", "Nb", "Pt", "Nb", "Nb", "Nb", "Pt", "Nb", "Pt", "Pt", "Pt", "Pt", "Pt", "Nb", "Pt", "Pt", "Nb", "Pt", "Nb", "Nb", "Pt", "Pt", "Nb", "Pt", "Pt", "Pt", "Pt", "Pt", "Nb", "Nb", "Nb", "Nb", "Nb", "Pt", "Pt", "Pt", "Pt", "Pt", "Pt", "Pt", "Pt", "Pt", "Pt", "Nb", "Nb", "Nb", "Nb", "Nb", "Pt", "Pt", "Pt", "Pt", "Pt"], "cartesian_positions_angstrom": [[-3.62, -0.566, -17.696], [-3.595, -10.558, -17.682], [-7.757, -3.086, -17.683], [-2.215, -3.019, -17.682], [-3.595, -5.572, -17.653], [-5.027, -3.092, -17.654], [-6.352, -10.498, -17.65], [-7.741, -8.043, -17.623], [-0.852, -0.602, -17.65], [-9.171, -10.561, -17.639], [-9.146, -5.595, -17.61], [-6.376, -0.59, -17.637], [-10.51, -8.047, -17.578], [-4.989, -8.06, -17.575], [-6.354, -5.56, -17.502], [-10.453, -6.484, -15.411], [-3.529, -3.934, -15.418], [-9.096, -3.924, -15.418], [-2.114, -1.494, -15.403], [-10.417, -11.574, -15.42], [-7.665, -11.452, -15.393], [-4.909, -11.415, -15.372], [-6.265, -9.006, -15.385], [-6.256, -3.946, -15.334], [-4.858, -1.493, -15.299], [-7.653, -1.527, -15.292], [-9.009, -9.015, -15.245], [-3.556, -8.969, -15.235], [-7.731, -6.414, -15.097], [-4.888, -6.42, -15.1], [-4.156, -0.154, -13.378], [-10.46, -9.734, -13.396], [-0.042, -0.097, -13.337], [-4.206, -4.817, -13.286], [-8.359, -4.816, -13.255], [-8.317, -7.836, -13.213], [-4.287, -7.839, -13.184], [-1.03, -2.373, -13.136], [-10.395, -12.152, -12.028], [-6.268, -4.1, -12.034], [-2.142, -0.112, -11.907], [-6.301, -8.396, -11.855], [-2.162, -4.37, -11.874], [-10.446, -8.025, -11.654], [-6.213, -6.189, -10.356], [-6.241, -1.988, -10.388], [-6.236, -10.466, -10.241], [-2.044, -2.164, -10.257], [-10.382, -10.259, -10.125], [-2.042, -6.046, -9.85], [-4.178, -2.086, -8.712], [-8.271, -2.08, -8.68], [-8.281, -10.401, -8.6], [-4.183, -10.397, -8.611], [-4.263, -6.215, -8.565], [-8.154, -6.218, -8.551], [-8.284, -8.324, -7.23], [-8.27, -4.115, -7.239], [-4.176, -8.319, -7.24], [-4.185, -4.11, -7.255], [-4.16, -0.04, -7.276], [0.001, -0.025, -7.265], [-10.388, -8.31, -5.93], [-2.075, -4.147, -5.943], [-6.228, -8.318, -5.89], [-6.224, -4.14, -5.886], [-10.388, -12.474, -5.926], [-6.236, -12.477, -5.929], [-10.389, -10.389, -4.298], [-2.078, -6.233, -4.298], [-6.233, -10.389, -4.298], [-6.233, -6.233, -4.298], [-6.233, -2.078, -4.298], [-2.078, -2.078, -4.298], [-8.311, -10.389, -2.695], [-8.311, -6.233, -2.695], [-4.156, -10.389, -2.695], [-4.156, -6.233, -2.695], [-4.156, -2.078, -2.695], [-8.311, -2.078, -2.695], [-8.311, -8.311, -1.348], [-8.311, -4.156, -1.348], [-4.156, -8.311, -1.348], [-4.156, -4.156, -1.348], [-4.156, 0.0, -1.348], [0.0, 0.0, -1.348], [-10.389, -8.311, 0.0], [-2.078, -4.156, 0.0], [-6.233, -8.311, 0.0], [-6.233, -4.156, 0.0], [-10.389, -12.467, 0.0], [-6.233, -12.467, 0.0], [-10.389, -10.389, 1.603], [-2.078, -6.233, 1.603], [-6.233, -10.389, 1.603], [-6.233, -6.233, 1.603], [-6.233, -2.078, 1.603], [-2.078, -2.078, 1.603], [-8.311, -10.389, 3.206], [-8.311, -6.233, 3.206], [-4.156, -10.389, 3.206], [-4.156, -6.233, 3.206], [-4.156, -2.078, 3.206], [-8.311, -2.078, 3.206], [-8.311, -8.311, 4.554], [-8.311, -4.156, 4.554], [-4.156, -8.311, 4.554], [-4.156, -4.156, 4.554], [-4.156, 0.0, 4.554], [0.0, 0.0, 4.554], [-10.368, -8.251, 6.009], [-2.08, -4.275, 5.917], [-6.24, -8.265, 5.883], [-6.251, -4.094, 5.903], [-10.389, -12.369, 5.895], [-6.229, -12.618, 5.822], [-6.122, -10.471, 7.253], [-6.242, -6.174, 7.49], [-2.194, -2.217, 7.489], [-6.327, -1.953, 7.481], [-10.312, -10.337, 7.619], [-10.358, -6.211, 7.758], [-8.067, -10.948, 8.918], [-8.452, -1.797, 9.031], [-4.293, -2.323, 9.077], [-4.245, -10.335, 9.093], [-4.291, -6.234, 9.231], [-8.143, -5.951, 9.316], [-4.72, -8.277, 10.569], [-3.837, -0.412, 10.546], [-8.009, -3.596, 10.606], [-6.618, -10.05, 10.66], [-4.789, -12.288, 10.598], [-4.821, -4.227, 10.65], [-7.906, -7.96, 10.759], [-10.496, -12.217, 11.042], [-10.454, -8.821, 11.061], [-2.201, -4.17, 11.123], [-6.343, -3.22, 12.431], [-2.196, -0.569, 12.457], [-6.234, -8.044, 12.668], [-10.45, -10.506, 12.864], [-4.959, -10.607, 12.889], [-9.102, -3.067, 12.896], [-4.947, -0.672, 12.883], [-4.908, -5.591, 12.927], [-7.743, -10.549, 12.965], [-9.047, -8.025, 12.981], [-3.622, -3.016, 12.97], [-7.669, -5.579, 12.974], [-7.769, -0.626, 13.023], [-2.126, -5.618, 13.038], [-3.559, -8.004, 13.109], [-7.641, -3.984, 15.159], [-3.498, -1.472, 15.177], [-11.819, -11.486, 15.189], [-7.63, -8.992, 15.182], [-4.877, -3.944, 15.194], [-6.261, -6.492, 15.19], [-0.749, -1.493, 15.235], [-9.037, -11.452, 15.222], [-6.26, -11.479, 15.202], [-4.868, -8.965, 15.235], [-6.273, -1.514, 15.228], [-2.114, -3.973, 15.267], [-9.0, -6.444, 15.27], [-3.495, -6.477, 15.316], [-10.406, -8.962, 15.322], [-7.63, -12.317, 17.529], [-11.783, -9.824, 17.542], [-7.617, -7.324, 17.534], [-3.466, -4.81, 17.559], [-7.632, -2.348, 17.541], [-4.886, -7.348, 17.525], [-9.012, -4.833, 17.537], [-4.875, -2.354, 17.489], [-0.727, 0.137, 17.503], [-9.014, -9.842, 17.51], [-6.262, -9.876, 17.518], [-10.414, -7.365, 17.579], [-6.258, -4.876, 17.511], [-2.119, -2.375, 17.556], [-6.28, 0.098, 17.53], [-2.051, -0.734, 19.855], [-10.376, -10.698, 19.817], [-6.217, -8.208, 19.823], [-10.368, -5.69, 19.849], [-6.206, -3.227, 19.836], [-3.456, -8.232, 19.85], [-7.601, -5.719, 19.84], [-3.447, -3.246, 19.871], [-7.603, -0.763, 19.867], [-7.61, -10.72, 19.815], [-4.859, -10.752, 19.822], [-9.007, -8.244, 19.84], [-4.854, -5.752, 19.833], [-9.001, -3.244, 19.875], [-4.852, -0.777, 19.832]]}, "structure_relaxed_in_r2scan": {"lattice_angstrom": [[-8.311, 0.0, 0.0], [-4.156, -12.467, 0.0], [-2.681, 3.961, 39.757]], "species": ["Nb", "Nb", "Nb", "Pt", "Nb", "Pt", "Pt", "Nb", "Pt", "Pt", "Pt", "Pt", "Pt", "Pt", "Pt", "Nb", "Pt", "Pt", "Nb", "Nb", "Pt", "Pt", "Nb", "Nb", "Pt", "Pt", "Pt", "Pt", "Pt", "Pt", "Al", "Al", "Al", "Al", "Al", "Al", "Al", "Pt", "As", "As", "As", "As", "As", "As", "In", "In", "In", "In", "In", "In", "As", "As", "As", "As", "As", "As", "Al", "Al", "Al", "Al", "Al", "Al", "As", "As", "As", "As", "As", "As", "In", "In", "In", "In", "In", "In", "As", "As", "As", "As", "As", "As", "Al", "Al", "Al", "Al", "Al", "Al", "As", "As", "As", "As", "As", "As", "In", "In", "In", "In", "In", "In", "As", "As", "As", "As", "As", "As", "Al", "Al", "Al", "Al", "Al", "Al", "As", "As", "As", "As", "As", "As", "In", "In", "In", "In", "In", "In", "As", "As", "As", "As", "As", "As", "Al", "Al", "Al", "Pt", "Al", "Al", "Al", "As", "As", "As", "Pt", "Pt", "Pt", "Pt", "Pt", "Pt", "Pt", "Pt", "Nb", "Pt", "Nb", "Nb", "Nb", "Pt", "Nb", "Pt", "Pt", "Pt", "Pt", "Pt", "Nb", "Pt", "Pt", "Nb", "Pt", "Nb", "Nb", "Pt", "Pt", "Nb", "Pt", "Pt", "Pt", "Pt", "Pt", "Nb", "Nb", "Nb", "Nb", "Nb", "Pt", "Pt", "Pt", "Pt", "Pt", "Pt", "Pt", "Pt", "Pt", "Pt", "Nb", "Nb", "Nb", "Nb", "Nb", "Pt", "Pt", "Pt", "Pt", "Pt"], "cartesian_positions_angstrom": [[-3.603, -0.565, -17.677], [-3.577, -10.554, -17.656], [-7.75, -3.085, -17.663], [-2.204, -3.024, -17.67], [-3.591, -5.581, -17.643], [-5.02, -3.093, -17.652], [-6.338, -10.509, -17.637], [-7.724, -8.042, -17.593], [-0.844, -0.602, -17.66], [-9.151, -10.577, -17.626], [-9.145, -5.594, -17.622], [-6.37, -0.577, -17.613], [-10.495, -8.049, -17.594], [-4.969, -8.068, -17.611], [-6.349, -5.56, -17.491], [-10.462, -6.47, -15.43], [-3.546, -3.924, -15.42], [-9.118, -3.929, -15.394], [-2.128, -1.498, -15.401], [-10.425, -11.559, -15.392], [-7.666, -11.422, -15.387], [-4.926, -11.413, -15.366], [-6.277, -8.976, -15.388], [-6.266, -3.919, -15.309], [-4.867, -1.498, -15.292], [-7.649, -1.515, -15.306], [-9.041, -9.012, -15.252], [-3.573, -8.911, -15.272], [-7.748, -6.41, -15.084], [-4.92, -6.401, -15.127], [-4.142, -0.16, -13.382], [-10.535, -9.701, -13.42], [-0.054, -0.09, -13.338], [-4.157, -4.843, -13.288], [-8.364, -4.814, -13.232], [-8.331, -7.84, -13.214], [-4.275, -7.783, -13.188], [-1.03, -2.369, -13.126], [-10.399, -12.193, -12.033], [-6.243, -4.112, -12.065], [-2.137, -0.128, -11.889], [-6.294, -8.418, -11.884], [-2.158, -4.332, -11.832], [-10.438, -8.037, -11.643], [-6.216, -6.208, -10.397], [-6.252, -2.009, -10.423], [-6.235, -10.464, -10.244], [-2.077, -2.157, -10.204], [-10.38, -10.289, -10.149], [-2.035, -6.044, -9.859], [-4.221, -2.086, -8.68], [-8.261, -2.088, -8.67], [-8.284, -10.405, -8.598], [-4.179, -10.405, -8.611], [-4.271, -6.222, -8.579], [-8.143, -6.224, -8.554], [-8.285, -8.325, -7.24], [-8.27, -4.124, -7.244], [-4.174, -8.32, -7.253], [-4.192, -4.124, -7.26], [-4.166, -0.037, -7.272], [0.002, -0.031, -7.271], [-10.388, -8.309, -5.925], [-2.079, -4.151, -5.935], [-6.227, -8.32, -5.886], [-6.227, -4.144, -5.874], [-10.393, -12.471, -5.912], [-6.237, -12.475, -5.922], [-10.389, -10.389, -4.298], [-2.078, -6.233, -4.298], [-6.233, -10.389, -4.298], [-6.233, -6.233, -4.298], [-6.233, -2.078, -4.298], [-2.078, -2.078, -4.298], [-8.311, -10.389, -2.695], [-8.311, -6.233, -2.695], [-4.156, -10.389, -2.695], [-4.156, -6.233, -2.695], [-4.156, -2.078, -2.695], [-8.311, -2.078, -2.695], [-8.311, -8.311, -1.348], [-8.311, -4.156, -1.348], [-4.156, -8.311, -1.348], [-4.156, -4.156, -1.348], [-4.156, 0.0, -1.348], [0.0, 0.0, -1.348], [-10.389, -8.311, 0.0], [-2.078, -4.156, 0.0], [-6.233, -8.311, 0.0], [-6.233, -4.156, 0.0], [-10.389, -12.467, 0.0], [-6.233, -12.467, 0.0], [-10.389, -10.389, 1.603], [-2.078, -6.233, 1.603], [-6.233, -10.389, 1.603], [-6.233, -6.233, 1.603], [-6.233, -2.078, 1.603], [-2.078, -2.078, 1.603], [-8.311, -10.389, 3.206], [-8.311, -6.233, 3.206], [-4.156, -10.389, 3.206], [-4.156, -6.233, 3.206], [-4.156, -2.078, 3.206], [-8.311, -2.078, 3.206], [-8.311, -8.311, 4.554], [-8.311, -4.156, 4.554], [-4.156, -8.311, 4.554], [-4.156, -4.156, 4.554], [-4.156, 0.0, 4.554], [0.0, 0.0, 4.554], [-10.366, -8.254, 5.999], [-2.08, -4.27, 5.912], [-6.244, -8.273, 5.88], [-6.252, -4.1, 5.894], [-10.385, -12.362, 5.889], [-6.23, -12.61, 5.814], [-6.136, -10.472, 7.27], [-6.254, -6.182, 7.49], [-2.207, -2.204, 7.482], [-6.353, -1.956, 7.466], [-10.298, -10.335, 7.625], [-10.376, -6.213, 7.747], [-8.07, -10.973, 8.938], [-8.467, -1.801, 9.028], [-4.319, -2.341, 9.049], [-4.225, -10.351, 9.057], [-4.297, -6.264, 9.213], [-8.173, -5.963, 9.293], [-4.705, -8.319, 10.564], [-3.857, -0.453, 10.551], [-8.04, -3.614, 10.609], [-6.615, -10.033, 10.653], [-4.762, -12.278, 10.601], [-4.787, -4.245, 10.635], [-7.895, -7.95, 10.77], [-10.483, -12.233, 11.076], [-10.422, -8.82, 11.087], [-2.185, -4.167, 11.175], [-6.328, -3.246, 12.382], [-2.188, -0.564, 12.413], [-6.209, -8.027, 12.676], [-10.42, -10.505, 12.922], [-4.932, -10.59, 12.866], [-9.07, -3.011, 12.943], [-4.923, -0.69, 12.92], [-4.87, -5.571, 12.948], [-7.704, -10.531, 12.965], [-9.018, -8.007, 12.995], [-3.617, -2.993, 13.008], [-7.642, -5.585, 12.97], [-7.744, -0.643, 13.075], [-2.098, -5.604, 13.096], [-3.54, -7.977, 13.138], [-7.624, -3.99, 15.171], [-3.472, -1.468, 15.199], [-11.815, -11.484, 15.201], [-7.618, -8.998, 15.204], [-4.833, -3.948, 15.23], [-6.264, -6.485, 15.186], [-0.734, -1.476, 15.285], [-9.016, -11.442, 15.24], [-6.245, -11.477, 15.202], [-4.852, -8.957, 15.243], [-6.261, -1.52, 15.245], [-2.078, -3.963, 15.302], [-8.994, -6.444, 15.304], [-3.489, -6.475, 15.332], [-10.387, -8.967, 15.326], [-7.64, -12.313, 17.528], [-11.784, -9.823, 17.543], [-7.621, -7.326, 17.539], [-3.456, -4.808, 17.582], [-7.634, -2.351, 17.559], [-4.898, -7.344, 17.527], [-9.0, -4.836, 17.556], [-4.891, -2.347, 17.479], [-0.738, 0.142, 17.524], [-9.02, -9.842, 17.51], [-6.266, -9.867, 17.511], [-10.425, -7.352, 17.566], [-6.247, -4.87, 17.504], [-2.127, -2.359, 17.562], [-6.287, 0.11, 17.525], [-2.08, -0.721, 19.851], [-10.412, -10.699, 19.822], [-6.243, -8.2, 19.818], [-10.391, -5.69, 19.858], [-6.222, -3.226, 19.82], [-3.479, -8.228, 19.85], [-7.612, -5.707, 19.843], [-3.462, -3.234, 19.882], [-7.626, -0.758, 19.874], [-7.634, -10.707, 19.812], [-4.892, -10.724, 19.816], [-9.044, -8.229, 19.821], [-4.87, -5.747, 19.83], [-9.025, -3.232, 19.865], [-4.878, -0.765, 19.813]]}}, {"contact_face": "(001)", "contact_strains_percent": [4.7, -1.3], "area_angstrom2": 69.1, "formula": "Al17As28In18Nb18Pt46", "electron_barrier_eV": 0.46, "hole_barrier_eV": 0.9, "interface_energy_J_per_m2": 1.01, "rough_electron_barriers_at_the_semiconductors_upper_and_lower_faces_from_the_field_in_its_middle_eV": [0.27, 0.64], "depth_of_the_deepest_atom_whose_bonding_differs_from_the_bulks_angstrom": 4.6, "k_mesh": [4, 2, 1], "largest_force_eV_per_angstrom": 0.046, "relaxation_settled": true, "thickest_mixed_layer_angstrom": 3.3, "contact_atoms": 64, "contact_atoms_over_3.6_angstrom_from_the_semiconductors": 38, "structure_from_the_learned_potential": {"lattice_angstrom": [[4.156, 4.156, 0.0], [-8.311, 8.311, 0.0], [-2.3, 1.152, 37.347]], "species": ["Nb", "Nb", "Nb", "Nb", "Nb", "Nb", "Pt", "Pt", "Pt", "Pt", "Pt", "Pt", "Pt", "In", "In", "In", "In", "In", "Pt", "As", "Pt", "As", "As", "Al", "Al", "Al", "Al", "Pt", "As", "As", "As", "As", "As", "In", "In", "In", "In", "As", "As", "As", "As", "Al", "Al", "Al", "Al", "As", "As", "As", "As", "In", "In", "In", "In", "As", "As", "As", "As", "Al", "Al", "Al", "Al", "As", "As", "As", "As", "In", "In", "In", "In", "As", "As", "As", "As", "In", "Al", "Al", "Al", "Al", "Al", "Pt", "Pt", "Pt", "Pt", "Pt", "Pt", "Pt", "Pt", "Pt", "Pt", "Pt", "Pt", "Nb", "Nb", "Nb", "Nb", "Nb", "Nb", "Pt", "Pt", "Pt", "Pt", "Pt", "Pt", "Pt", "Pt", "Pt", "Pt", "Pt", "Pt", "Nb", "Nb", "Nb", "Nb", "Nb", "Nb", "Pt", "Pt", "Pt", "Pt", "Pt", "Pt", "Pt", "Pt", "Pt", "Pt", "Pt", "Pt"], "cartesian_positions_angstrom": [[2.293, 5.263, -14.05], [-5.317, 8.732, -14.046], [-2.539, 5.974, -13.981], [-3.24, 10.812, -14.012], [0.234, 3.171, -14.057], [-0.469, 8.053, -13.918], [0.529, 0.716, -12.55], [-4.948, 6.371, -12.554], [2.608, 2.816, -12.6], [-0.1, 5.56, -12.566], [-2.951, 8.492, -12.489], [-2.151, 3.443, -12.505], [-0.453, 8.044, -11.173], [-2.563, 6.226, -10.824], [-5.428, 8.75, -11.012], [2.516, 4.888, -10.755], [0.246, 3.095, -11.01], [-2.084, 9.939, -10.146], [-3.651, 12.096, -9.575], [1.591, 7.466, -9.887], [0.003, 5.518, -9.783], [-4.888, 10.139, -8.746], [-4.0, 6.404, -8.498], [0.247, 8.44, -7.308], [-4.286, 8.365, -7.114], [-0.019, 0.076, -7.244], [-0.035, 4.856, -7.419], [-1.393, 6.9, -8.016], [0.876, 1.97, -8.641], [-2.126, 8.282, -5.953], [-6.349, 8.284, -5.823], [2.006, 4.223, -6.014], [-1.919, 4.145, -5.914], [-2.078, 6.233, -4.298], [-6.233, 6.233, -4.298], [2.078, 2.078, -4.298], [2.078, 6.233, -4.298], [0.0, 6.233, -2.695], [-4.156, 6.233, -2.695], [-4.156, 10.389, -2.695], [0.0, 2.078, -2.695], [0.0, 8.311, -1.348], [-4.156, 8.311, -1.348], [0.0, 0.0, -1.348], [0.0, 4.156, -1.348], [-2.078, 8.311, 0.0], [-6.233, 8.311, 0.0], [2.078, 4.156, 0.0], [-2.078, 4.156, 0.0], [-2.078, 6.233, 1.603], [-6.233, 6.233, 1.603], [2.078, 2.078, 1.603], [2.078, 6.233, 1.603], [0.0, 6.233, 3.206], [-4.156, 6.233, 3.206], [-4.156, 10.389, 3.206], [0.0, 2.078, 3.206], [0.0, 8.311, 4.554], [-4.156, 8.311, 4.554], [0.0, 0.0, 4.554], [0.0, 4.156, 4.554], [-2.075, 8.217, 5.917], [-6.236, 8.34, 5.918], [2.071, 4.24, 5.904], [-2.073, 4.125, 5.935], [-2.159, 10.341, 7.397], [2.056, 2.169, 7.459], [-2.127, 6.16, 7.584], [-2.037, 2.106, 7.62], [-4.173, 10.508, 9.058], [-4.347, 6.161, 9.152], [0.037, 5.971, 9.224], [0.116, 2.088, 9.276], [-2.382, 6.849, 10.831], [0.309, 4.023, 10.859], [-7.356, 7.49, 11.008], [-5.149, 9.469, 11.036], [-4.427, 4.625, 11.026], [-1.713, 1.903, 11.049], [0.751, 1.521, 11.816], [-4.961, 7.117, 11.842], [0.087, 6.435, 11.861], [2.692, 3.672, 11.929], [-2.034, 4.3, 11.954], [-2.755, 9.24, 12.005], [0.34, 3.992, 13.522], [-4.479, 4.705, 13.548], [-5.198, 9.555, 13.554], [-7.311, 7.464, 13.555], [-1.698, 1.914, 13.566], [-2.431, 6.749, 13.568], [0.002, 6.416, 14.902], [-4.852, 7.111, 14.889], [-2.774, 9.192, 14.909], [-2.072, 4.339, 14.917], [2.766, 3.648, 14.913], [0.691, 1.578, 14.912], [-4.502, 4.689, 16.307], [-1.732, 1.917, 16.321], [-7.269, 7.459, 16.311], [-2.423, 6.769, 16.314], [0.35, 3.998, 16.301], [-5.191, 9.534, 16.313], [-0.0, 6.425, 17.757], [2.775, 3.647, 17.76], [-2.768, 9.193, 17.757], [-2.076, 4.347, 17.757], [0.698, 1.574, 17.755], [-4.845, 7.113, 17.757], [0.349, 3.998, 19.13], [-5.186, 9.531, 19.144], [-2.428, 6.772, 19.138], [-1.73, 1.917, 19.136], [-7.266, 7.453, 19.138], [-4.507, 4.695, 19.141], [-0.009, 6.438, 20.543], [2.788, 3.634, 20.551], [-2.764, 9.19, 20.545], [-2.088, 4.351, 20.542], [0.709, 1.56, 20.539], [-4.844, 7.113, 20.554], [0.36, 4.0, 21.965], [-5.171, 9.532, 22.035], [-2.431, 6.784, 22.011], [-1.736, 1.908, 21.984], [-7.26, 7.448, 22.009], [-4.514, 4.707, 22.041]]}, "structure_relaxed_in_r2scan": {"lattice_angstrom": [[4.156, 4.156, 0.0], [-8.311, 8.311, 0.0], [-2.329, 1.127, 37.296]], "species": ["Nb", "Nb", "Nb", "Nb", "Nb", "Nb", "Pt", "Pt", "Pt", "Pt", "Pt", "Pt", "Pt", "In", "In", "In", "In", "In", "Pt", "As", "Pt", "As", "As", "Al", "Al", "Al", "Al", "Pt", "As", "As", "As", "As", "As", "In", "In", "In", "In", "As", "As", "As", "As", "Al", "Al", "Al", "Al", "As", "As", "As", "As", "In", "In", "In", "In", "As", "As", "As", "As", "Al", "Al", "Al", "Al", "As", "As", "As", "As", "In", "In", "In", "In", "As", "As", "As", "As", "In", "Al", "Al", "Al", "Al", "Al", "Pt", "Pt", "Pt", "Pt", "Pt", "Pt", "Pt", "Pt", "Pt", "Pt", "Pt", "Pt", "Nb", "Nb", "Nb", "Nb", "Nb", "Nb", "Pt", "Pt", "Pt", "Pt", "Pt", "Pt", "Pt", "Pt", "Pt", "Pt", "Pt", "Pt", "Nb", "Nb", "Nb", "Nb", "Nb", "Nb", "Pt", "Pt", "Pt", "Pt", "Pt", "Pt", "Pt", "Pt", "Pt", "Pt", "Pt", "Pt"], "cartesian_positions_angstrom": [[2.286, 5.317, -14.033], [-5.31, 8.776, -13.998], [-2.534, 6.002, -13.962], [-3.239, 10.839, -13.988], [0.217, 3.229, -14.032], [-0.463, 8.086, -13.892], [0.47, 0.755, -12.531], [-4.965, 6.416, -12.543], [2.576, 2.884, -12.59], [-0.09, 5.595, -12.543], [-2.918, 8.514, -12.468], [-2.131, 3.531, -12.455], [-0.43, 8.091, -11.177], [-2.586, 6.259, -10.793], [-5.422, 8.848, -11.026], [2.465, 4.908, -10.751], [0.224, 3.068, -11.0], [-2.094, 10.042, -10.172], [-3.671, 12.174, -9.56], [1.545, 7.382, -9.813], [-0.068, 5.525, -9.78], [-4.969, 10.213, -8.746], [-3.979, 6.373, -8.474], [0.437, 8.321, -7.489], [-4.332, 8.372, -7.137], [-0.022, 0.076, -7.227], [0.037, 4.612, -7.451], [-1.286, 6.758, -7.772], [0.808, 2.1, -8.54], [-2.194, 8.291, -5.954], [-6.363, 8.286, -5.814], [2.037, 4.211, -5.968], [-1.891, 4.136, -5.891], [-2.078, 6.233, -4.298], [-6.233, 6.233, -4.298], [2.078, 2.078, -4.298], [2.078, 6.233, -4.298], [0.0, 6.233, -2.695], [-4.156, 6.233, -2.695], [-4.156, 10.389, -2.695], [0.0, 2.078, -2.695], [0.0, 8.311, -1.348], [-4.156, 8.311, -1.348], [0.0, 0.0, -1.348], [0.0, 4.156, -1.348], [-2.078, 8.311, 0.0], [-6.233, 8.311, 0.0], [2.078, 4.156, 0.0], [-2.078, 4.156, 0.0], [-2.078, 6.233, 1.603], [-6.233, 6.233, 1.603], [2.078, 2.078, 1.603], [2.078, 6.233, 1.603], [0.0, 6.233, 3.206], [-4.156, 6.233, 3.206], [-4.156, 10.389, 3.206], [0.0, 2.078, 3.206], [0.0, 8.311, 4.554], [-4.156, 8.311, 4.554], [0.0, 0.0, 4.554], [0.0, 4.156, 4.554], [-2.068, 8.259, 5.923], [-6.237, 8.344, 5.938], [2.073, 4.23, 5.902], [-2.052, 4.091, 5.869], [-2.089, 10.372, 7.481], [2.071, 2.176, 7.5], [-1.944, 6.123, 7.486], [-2.012, 2.112, 7.605], [-4.159, 10.485, 9.096], [-4.11, 5.837, 8.958], [0.097, 5.96, 9.22], [0.079, 2.104, 9.278], [-2.514, 6.915, 10.812], [0.264, 4.033, 10.872], [-7.394, 7.523, 11.055], [-5.179, 9.456, 11.084], [-4.504, 4.687, 11.07], [-1.752, 1.906, 11.091], [0.712, 1.554, 11.873], [-5.008, 7.121, 11.988], [0.02, 6.48, 11.863], [2.649, 3.664, 11.943], [-2.077, 4.328, 11.952], [-2.775, 9.289, 12.021], [0.295, 4.019, 13.529], [-4.494, 4.713, 13.574], [-5.218, 9.589, 13.582], [-7.383, 7.486, 13.588], [-1.746, 1.933, 13.576], [-2.465, 6.762, 13.561], [-0.031, 6.438, 14.916], [-4.877, 7.124, 14.918], [-2.809, 9.224, 14.924], [-2.101, 4.362, 14.901], [2.725, 3.669, 14.917], [0.652, 1.603, 14.933], [-4.524, 4.712, 16.324], [-1.762, 1.943, 16.328], [-7.313, 7.476, 16.331], [-2.461, 6.775, 16.314], [0.309, 4.019, 16.306], [-5.217, 9.565, 16.327], [-0.033, 6.446, 17.742], [2.736, 3.67, 17.743], [-2.792, 9.207, 17.738], [-2.101, 4.36, 17.736], [0.67, 1.592, 17.739], [-4.882, 7.135, 17.743], [0.312, 4.02, 19.124], [-5.211, 9.552, 19.14], [-2.452, 6.788, 19.126], [-1.755, 1.933, 19.131], [-7.299, 7.474, 19.136], [-4.534, 4.718, 19.135], [-0.026, 6.457, 20.53], [2.754, 3.656, 20.535], [-2.798, 9.212, 20.526], [-2.116, 4.365, 20.533], [0.681, 1.589, 20.53], [-4.87, 7.133, 20.548], [0.335, 4.036, 21.943], [-5.2, 9.545, 22.017], [-2.451, 6.801, 21.98], [-1.744, 1.916, 21.971], [-7.299, 7.46, 21.976], [-4.556, 4.719, 22.01]]}}], "notes_on_the_results": {"notes": ["in 3 of its 4 cells the two crystals have mixed, so the interface isn't abrupt: the barrier there is that of the mixed layer found, and not of the contact's own crystal and face, and the interface energy includes the heat of that reaction, as far as this thin cell and short search let it go", "the search could add or remove atoms at the chemical potentials given, as if from a reservoir, and the interface energy includes what that gained; had the two crystals been their only source, with pure elements left over or the alloy's proportions shifted, the same cells would give 1.65 J/m², or less if those elements reacted in turn", "along (001) this ordered alloy is a stack of pure planes, and the search tried only three of each face's four endings, so which parent compound's layer meets the contact, and a surplus of up to a plane, may come from that limit or from only a slight preference"]}, "run_times": ["structure search with the learned potential PET-MAD, 8 runs (85 to 205 atoms): 460 to 991 s each on 16 vCPUs (AMD EPYC).", "r²SCAN relaxation in our DFT code, 2 runs (127 to 133 atoms): 165 to 169 s each on 16 vCPUs (AMD EPYC).", "r²SCAN single point in our DFT code (133 atoms): 1,164 s on 16 vCPUs (AMD EPYC).", "r²SCAN relaxation in our DFT code, 2 runs (198 to 205 atoms): 246 to 287 s each on 60 vCPUs (AMD EPYC, Intel Xeon).", "r²SCAN single point in our DFT code, 2 runs (198 to 205 atoms): 131 to 261 s each on 60 vCPUs (AMD EPYC, Intel Xeon).", "r²SCAN single point in our DFT code (127 atoms): 192 s on 16 vCPUs (AMD EPYC)."]}